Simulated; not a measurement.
{"formula": "LiNb3O8", "space_group": "Cmcm", "property": "point defect", "of": {"defect": "C on O's site", "site": ["O", "4c", 0, 0.788, 0.25]}, "method": {"name": "r²SCAN supercell at one k-point, searched from several starting structures in PBEsol, relaxed in VASP, given its energies by single points in our DFT code, corrected for its size, and set against HSE06's band edges", "program": "VASP 6.6.1 for the supercells' structures, with our DFT code for their energies, our DFT code for the band edges and the permittivity, and pydefect 0.10.1 for the correction", "known_error": "Twenty-four acceptors' levels were 0.26 eV from measured ones on average, and mostly too deep; formation energies were 0.5 eV off for Schottky and Frenkel pairs, nearly all in halides, and a like calculation of neutral oxygen vacancies was 0.8 eV off. All those tests but the oxygen vacancies' had VASP's energies for the supercells, and not our DFT code's. The cells weren't relaxed again in our DFT code, which would usually change the energies only slightly. A capture's relaxation and emission peak are more sensitive to that."}, "notes": ["Its structure at a charge of +2 isn't described here, and may differ by bonds that are broken or made. No charge more positive than +4 was calculated, though it may reach one, so a level may be missing, and the formation energy too high. Only the nearest neighbours are listed, so longer bonds may be left out. In such a compound of Nb, HSE06's gap may be too wide as well as too narrow, and the levels' depths err with it. The edges' error also passes into the formation energies of charged states, and of those with a shallow or localised carrier.", "The remaining notes are on the crystal's structure and ground state.", "In a wide-gap oxide of Ti, V, Nb, Ta, Mo or W, the gap in r²SCAN is typically 0 to 15% below the measured edge of absorption, by our tests."], "caution": "Some of these results are doubtful; see the notes after them.", "values": {"host_band_gap_eV": 4.15, "stable_charges": null, "transition_levels": [{"charges": "+4/+3", "above_valence_band_eV": 2.9, "below_conduction_band_eV": 1.25}, {"charges": "+3/+2", "above_valence_band_eV": null, "below_conduction_band_eV": null}, {"charges": "+2/-2", "above_valence_band_eV": null, "below_conduction_band_eV": null}], "formation_energy_with_fermi_level_at_valence_band_top_eV": {"+4": -6.61, "+3": -3.71, "+2": null, "+1": 2.61, "0": 5.55, "-1": 8.2, "-2": 11.0}, "formation_energy_with_fermi_level_in_mid_gap_eV": null, "growth_for_these_energies": {"favours_the_defect": "most", "chemical_potentials_from_elements_at_0_K_eV": {"C": 0.0, "O": -3.2}, "in_equilibrium_with": ["the phases into which the crystal would decompose, in its place", "elemental C", "solid Nb₂O₅ from the Materials Project", "solid Nb₁₂O₂₉ from the Materials Project"]}, "unpaired_electrons": {"+4": 0, "+3": 1, "+2": 0, "-2": 0}}, "structure": {"cell": {"a": 3.804, "b": 20.675, "c": 8.832}, "sites": [["Li", "4c", 0, 0.0139, 0.25], ["Nb", "4c", 0, 0.2596, 0.25], ["Nb", "8f", 0, 0.1274, 0.5562], ["O", "4c", 0, 0.788, 0.25], ["O", "4c", 0, 0.9208, 0.25], ["O", "8f", 0, 0.0645, 0.0746], ["O", "8f", 0, 0.2039, 0.0919], ["O", "8f", 0, 0.3469, 0.0909]], "relaxed_in": "r²SCAN", "starting_structure": "a guess, made by putting other elements into another crystal's structure, and relaxing or resizing it with learned potentials"}, "ground_state": {"method": "r²SCAN", "program": "our DFT code", "energy_above_hull_meV_per_atom": 36, "magnetic_order": "none"}, "notes_on_the_results": {"notes": ["Charges from +4 to −2 were calculated, in a supercell of 72 atoms whose images lie 9.6 Å apart. There, at one mean-value k-point, away from Γ, VASP relaxed 30 defect structures with PBEsol, and then, with r²SCAN, the best at each charge that the defect held. A relaxation stops, often at its first step in the second functional, once it is predicted to gain under 4 meV more in the first or 8 meV in the second, and that gain is counted. One that runs out of steps may have up to 50 meV left. The size correction (after Kumagai and Oba) uses a static permittivity of 7 to 22 by axis. Of three sites it is on the one that is lowest at a charge of −2, by 1.35 and 2.48 eV in PBEsol. Its other charges were started only there, and on another site its levels may differ. Of the five sites that O has, only three were calculated.", "Aligned by the mean electrostatic potential, HSE06's valence-band top lies 0.70 eV below r²SCAN's, and its conduction-band bottom 0.36 eV above r²SCAN's, whose gap is 3.09 eV with the supercell's settings. Unless it is said below, a deep level stays put while those edges move, so its depth changes by that edge's shift.", "The formation energies and levels are from single points in our DFT code with r²SCAN, at the same k-point, on the structures that VASP relaxed: the perfect cell's and the defect's at charges of +4, +3, +2, +1, 0, −1 and −2. The elements' energies are our DFT code's too, as the chemical potentials are. The structures, the spins, the orbitals that decide which states count and the relaxation that follows a capture are VASP's. So are r²SCAN's own gap and band edges above, and the energy by which the perfect crystal traps a carrier, which therefore compares only roughly with the energies here.", "At a charge of −2, it has 4 Nb at 1.95 to 2.38 Å, where O had 4 Nb at 1.99 to 2.45 Å. At a charge of +3, with one unpaired electron and 68% of the atoms' spin on one Nb, it has 3 O at 1.40 Å, where O had 2 Nb at 1.99 Å (of which 2 Nb are now 2.41 to 2.64 Å away), and lies 1.8 Å off the site, and 2 O atoms have moved 0.6 to 0.8 Å off their sites. At a charge of +4, it has 3 O at 1.37 Å, where O had 2 Nb at 1.99 Å (of which 2 Nb are now 2.59 Å away), and lies 1.8 Å off the site, and 2 O atoms have moved 0.7 Å towards the defect's site.", "At a charge of 0 it or the atoms near it can rearrange, but the best such structure that was found misses being stable by 0.43 eV where it comes nearest: it has 1 O at 1.40 Å and 2 Nb at 2.10 Å, where O had 2 Nb at 1.99 Å, and lies 1.2 Å off the site.", "These energies put the crystal 22 meV per atom above its competing phases of other formulas, which is within the functional's error, so it is taken as level with them, which narrows the chemical potentials' range or fixes them.", "At a charge of +4 at least one starting structure didn't settle, or rearranged the whole cell, and is left out.", "The closed shell at a charge of +2 came out unstable beside a stable open one, from whose structure it wasn't started. So a lower form or spin of it may have been missed, and its energy and levels aren't settled. That charge may be the lowest in mid-gap, so the energy there isn't settled.", "These numbers aren't settled, and are only for information. With the Fermi level at the valence-band top, the formation energy came out at −0.50 eV at a charge of +2. Counted from the valence-band top, the runs put the level (+3/−2) at 2.94 eV.", "O₂ is taken as no richer than at 1000 K and 1 bar, and all else is at 0 K. With the Fermi level less than 1.65 eV above the valence-band top its energy is below zero, so it would form until it had pushed the Fermi level back.", "With two or more holes, this defect may have a lower structure than the search found, since the atoms around it can then bond or move in more ways than were tried. So the values that this is likeliest to change aren't given, and the others are for the structures that were found.", "The remaining notes are on the crystal's structure and ground state.", "The crystal lies 36 meV per atom above another structure of this formula, a measured one (COD 9015591) in space group P2_1/c."]}, "run_times": {"this_property": ["Our DFT code, r²SCAN single point (24 atoms, 36 k-points): 11 s on 4 vCPUs (AMD EPYC).", "Our DFT code, HSE06 single point with band energies (24 atoms, 36 k-points, bands at 1 k-point): 84 s on 16 vCPUs (AMD EPYC).", "Our DFT code, r²SCAN single point with band energies (24 atoms, 80 k-points, bands at 4 k-points): 22 s on 4 vCPUs (AMD EPYC).", "Our DFT code, r²SCAN DFPT Γ-point phonons, permittivity and Born charges with their ground state (24 atoms, 36 k-points, further k-points of its own for the field's response): 49 s on 16 vCPUs (AMD EPYC).", "pydefect, finite-size charge corrections, 33 runs: 2 to 4 s each on 4 vCPUs, summing to 78 s.", "Our DFT code, r²SCAN single point, 8 runs (72 atoms, 1 k-point): from 17 s to 1.7 min (spin-polarised, charged cell) on 4 vCPUs (Intel Xeon), summing to 7.2 min.", "Its runs, timed or not, include those on the perfect crystal, and any on an element, but not those behind its hull of competing phases."]}}